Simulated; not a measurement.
{"formula": "Ho2CoIn8", "space_group": "P4/mmm", "property": "magnetic moments under pressure", "method": {"name": "r²SCAN, from cells of slightly less and more volume with the shape and atoms relaxed, at 0 K", "program": "our DFT code", "known_error": "In our tests of r²SCAN on three strongly magnetic metals, the net moment's fall with pressure was within 12% of the measured one in two of them, but three times too small in YFe₂, and in 29 crystals whose d ln m/d ln V was 1 or more, another meta-GGA found no magnetic order in half, and typically differed by a factor of two in the rest; none of those tests used our PAW files with 4f in the core."}, "notes": ["The remaining notes are on the crystal's structure and ground state.", "Ho is calculated as trivalent, with its 4f electrons held in the core, so their moment and levels are left out. Its PAW file is pslibrary's, regenerated with an added f projector that was set by agreement with VASP."], "caution": "The crystal's structure or ground state is in some doubt; see the notes after the results.", "structure": {"cell": {"a": 4.549, "c": 12.038}, "sites": [["Ho", "2g", 0, 0, 0.307], ["Co", "1a", 0, 0, 0], ["In", "2e", 0, 0.5, 0.5], ["In", "2h", 0.5, 0.5, 0.3065], ["In", "4i", 0, 0.5, 0.1192]], "relaxed_in": "r²SCAN", "starting_structure": "a calculated one from the Materials Project"}, "values": {"log_moment_slope_with_log_volume": null, "hydrostatic_bulk_modulus_GPa": null}, "ground_state": {"method": "r²SCAN", "program": "our DFT code", "energy_above_hull_meV_per_atom": 0, "magnetic_order_without_4f_moments": "antiferromagnetic", "kind_of_order_is_decided_in_this_method": false}, "notes_on_the_results": {"notes": ["The moments end in another state, even with no strain, so the numbers that follow may be far off, and don't count as results. With 2% less and more volume (steps of 0.02 in ln V), and the shape and atoms relaxed, in the same magnetic order, the pressure changes by +1.48 and −1.24 GPa, which is a bulk modulus of 67.9 GPa. Each 1% of volume changes a by 0.33% and c by 0.33%. The moments are too weak for a slope, at 0.000 μB per atom. From the squeezed cell to the stretched one, the integral of the spin density's size is 0.000, 0.000 and 0.078 μB per atom.", "The remaining notes are on the crystal's structure and ground state.", "The magnetic order is undecided, since the lowest states are too close to rank with confidence. Only some starts reach its moments, and DFT often gives such a metal moments that the real one lacks, so this one's may not be real."]}, "run_times": {"this_property": ["Our DFT code, r²SCAN relaxation in a fixed cell, 11 runs (22 atoms, 168 k-points, spin-polarised): from 67 s (2 steps) to 3.0 min (3 steps) on 16 vCPUs (AMD EPYC), summing to 20 min."]}}